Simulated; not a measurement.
{"formula": "YAu4Zn3", "space_group": "R-3m", "property": "relaxed structure and formation energy", "method": {"name": "r²SCAN", "program": "dft", "known_error": "On alloys and other crystals with few anions or none in our tests, it missed measured formation enthalpies by 0.05 eV per atom and volumes by 1.5% on average. Its competing phases and elements may have used any of our builds. Put on one zero, their energies agreed within 0.13 meV per atom in nine of ten, but about one magnetic run in fifty ended in another state."}, "notes": ["A learned potential took the relaxation's first steps, and DFT finished it. No distortion of lower symmetry was looked for, except any that an order of spins or orbitals brings, so the crystal may be unstable against one.", "The values with spin–orbit coupling rest on a further run, with no atom moved. All the others leave it out.", "The hull is built from a list of measured and predicted phases of these elements, in the same method. Most of those were relaxed by a learned potential and then loosely by DFT, which in a few left the potential's cell as it was.", "In our tests the cohesive energies of 22 transition metals missed by 0.4 eV per atom on average, and a compound carries its elements' errors in proportion.", "The states at the Fermi level are averaged over about 0.1 eV.", "A label such as Au1 counts that element's sites, in the structure's order.", "The formation energy is relative to hcp Y (ferromagnetic in r²SCAN, unlike the real metal; the moments lower that metal by about 40 meV per Y atom), fcc Au and hcp Zn.", "Our list of phases has no other structure of this formula, so none was compared."], "values": {"formation_energy_eV_per_atom": -0.46, "energy_above_hull_meV_per_atom": 45, "cohesive_energy_eV_per_atom": 3.24, "band_gap_eV": 0.0, "states_at_fermi_level_per_eV_per_atom": 0.37, "unenhanced_sommerfeld_coefficient_mJ_per_K2_per_mol_of_atoms": 0.87, "density_g_per_cm3": 12.38, "volume_Å3_per_atom": 17.99, "magnetic_order": "none", "formation_energy_with_spin_orbit_eV_per_atom": -0.469, "band_gap_with_spin_orbit_eV": 0.0, "states_at_fermi_level_with_spin_orbit_per_eV_per_atom": 0.38, "dimensions_of_bonding": 3, "is_polar": false, "nearest_neighbours_Å": {"Au–Zn": 2.63, "Y–Au": 3.02}, "neighbours": {"Y": "8 Au (6 at 3.02 and 2 at 3.38 Å) and 6 Zn at 3.44 Å", "Au1": "7 Zn (3 at 2.70, 3 at 2.76 and 1 at 2.89 Å), 6 Au (3 at 3.09 and 3 at 3.13 Å) and 1 Y at 3.38 Å", "Au2": "4 Zn (3 at 2.63 and 1 at 2.67 Å), 3 Y at 3.02 Å and 3 Au at 3.09 Å", "Zn1": "8 Au (2 at 2.67 and 6 at 2.70 Å) [cube]", "Zn2": "7 Au (3 at 2.63, 3 at 2.76 and 1 at 2.89 Å), 3 Zn at 3.22 Å and 3 Y at 3.44 Å"}, "lowest_mixture_of_other_formulas": [{"formula": "YAu6Zn6", "space_group": "P6/mmm", "share_of_atoms": 0.812, "formation_energy_eV_per_atom": -0.409, "structure_is_from": "Alexandria"}, {"formula": "YAu2", "space_group": "I4/mmm", "share_of_atoms": 0.188, "formation_energy_eV_per_atom": -0.919, "structure_is_from": "the Materials Project"}], "energy_above_that_mixture_meV_per_atom": 45}, "structure": {"cell": {"a": 4.4, "c": 25.758}, "sites": [["Y", "3a", 0, 0, 0], ["Au", "6c", 0, 0, 0.1313], ["Au", "6c", 0, 0, 0.3965], ["Zn", "3b", 0, 0, 0.5], ["Zn", "6c", 0, 0, 0.2436]], "relaxed_in": "r²SCAN", "before_relaxation": {"source": "a calculated one from the Alexandria database", "space_group": "R-3m", "cell": {"a": 4.515, "c": 25.039}, "sites": [["Y", "3a", 0, 0, 0], ["Au", "6c", 0, 0, 0.1302], ["Au", "6c", 0, 0, 0.3939], ["Zn", "3b", 0, 0, 0.5], ["Zn", "6c", 0, 0, 0.247]]}}, "notes_on_the_results": {"notes": ["No lower state came from starting with parallel spins."]}, "run_times": {"relaxation_and_ground_state": ["The learned potential PET-MAD, first guess at the structure, which DFT may not use (8 atoms): 15 s on 4 vCPUs (AMD EPYC).", "r²SCAN single point, 5 runs (8 atoms): from 8 s (256 k-points, light settings) to 16 s (722 k-points) on 4 vCPUs (AMD EPYC), summing to 54 s.", "r²SCAN relaxation (8 atoms, 338 k-points, 6 steps): 8 s on 16 vCPUs (AMD EPYC).", "r²SCAN single point with band energies (8 atoms, 392 k-points, bands at 156 k-points): 13 s on 16 vCPUs (AMD EPYC).", "r²SCAN single point with density of states (8 atoms, 196 k-points, 1,568-point k-mesh for the density of states): 19 s on 4 vCPUs (AMD EPYC).", "r²SCAN+SOC single point with density of states (8 atoms, 196 k-points, 1,568-point k-mesh for the density of states): 19 s on 16 vCPUs (AMD EPYC).", "Together these used 17 vCPU-minutes."]}}